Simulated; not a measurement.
{"material": "amorphous In₇₇Ga₁₄Zr₉ oxide", "family": "amorphous oxide semiconductors", "design": {"base": "In", "second": "Zr", "second_percent": 9, "third": "Ga", "third_percent": 14, "fourth": null, "fourth_percent": 0}, "nominal_atomic_percent": {"Ga": 5.5, "In": 30.26, "O": 60.71, "Zr": 3.54}, "method": "The learned potential PET-MAD-S 1.6 cooled 6 melts of about 100 atoms (starting temperature 2900 to 3400 K) at 65 to 630 K/ps, with its pressure corrected to DFT's, to 45% of their starting temperature, and then to 300 K in a few ps. r²SCAN+rVV10 then relaxed each glass's atoms and volume at 0 K. Springs kept the hot anions from pairing. So fast a quench leaves more disorder than a real glass has, and the composition may really crystallise or unmix. VASP then calculated the cells in r²SCAN+rVV10 at one k-point, without spin. A cell counts as relaxed if no force is over 0.15 eV/Å. A learned potential proposes how the ions follow a strain or a field, and directions in which it slides are pinned. That can leave one cell's modulus a fifth too high. The moduli are Voigt's averages, an upper bound. Neighbours are counted within 1.32 times the cation's usual distance to its three nearest anions, and their means are over the cations. The mean bond length averages each kind of bond's median. The formation energy is from the elements' crystals and molecules, whose runs had their own cutoff and k-meshes, with no correction. The electrons' responses are plain r²SCAN's. ε∞ is from our DFT code, by perturbation theory on a 3×3×3 mesh, with the cells as VASP had relaxed them. The ions' part of κ is VASP's, with Born charges from a finite field at one k-point. The spectrum is VASP's, of independent electrons on a 3×3×3 mesh, with the empty bands raised by HSE06's shift. Tauc's line is fitted where α is 30,000 to 200,000 per cm, and no gap is given where it ends well below the cells' lowest transitions. The index is at 633 nm, from our DFT code's ε∞, with that spectrum's dispersion.", "check_against_measurements": {"summary": "Against measurements on dense films and bulk glasses of oxides and oxynitrides, this method's mean error, and its root-mean-square error in a change, were: density 1% low and 5% (45 cases); Young's modulus 18% low and 21% (29 cases); index 1% high and 3% (34 cases); dielectric constant κ 3% low and 37% (76 cases); Tauc gap 13% low and 23% (31 cases, and 1 with no value). Over amorphous materials of all sorts, they were 1% high and 2% for 50 bond lengths, and 1% high and 13% for 53 coordination numbers. No formation energy or thermal conductivity was compared. Those cases had ε∞ from VASP's finite field at one k-point, so the index and κ with our DFT code's ε∞ haven't been compared with measurements.", "properties": {"density": {"bar": "met", "least_change_taken_as_resolved": "12%"}, "Young's modulus": {"bar": "missed, with an error in a change of 21% (23% among films), against a bar of 11% and 64% for predicting no change", "least_change_taken_as_resolved": "26%"}, "refractive index": {"bar": "missed, with an error in a change of 4.1% among films, against a bar of 3.5% and 19% for predicting no change", "least_change_taken_as_resolved": "7%"}, "dielectric constant κ": {"bar": "missed, with an error in a change of 37% (45% among films), against a bar of 15% and 90% for predicting no change", "least_change_taken_as_resolved": "57%"}, "mean bond length": {"bar": "missed, with an error in a change of 2.7% among films, against a bar of 2% and 22% for predicting no change", "least_change_taken_as_resolved": "4%"}, "mean coordination number": {"bar": "missed, with an error in a change of 13% (15% among films), against a bar of 10% and 69% for predicting no change", "least_change_taken_as_resolved": "17%"}}}, "density_g_per_cm3": {"mean": 6.474, "standard_error": 0.053, "cells": 6}, "youngs_modulus_gpa": {"mean": 104.579, "standard_error": 5.109, "cells": 6}, "refractive_index": {"mean": 2.14, "standard_error": 0.004, "cells": 4}, "static_dielectric_constant": {"mean": 16.524, "standard_error": 0.453, "cells": 4}, "mean_coordination": {"mean": 5.502, "standard_error": 0.029, "cells": 6}, "mean_bond_length_angstrom": {"mean": 2.125, "standard_error": 0.004, "cells": 6}, "formation_energy_ev_per_atom": {"mean": -1.995, "standard_error": 0.01, "cells": 6}, "reuss_lower_bound_on_youngs_modulus_gpa": 93.269, "neighbours": {"Ga": {"O": {"number": 4.455, "median_distance_angstrom": 1.889}}, "In": {"O": {"number": 5.591, "median_distance_angstrom": 2.158}}, "O": {"Ga": {"number": 0.405, "median_distance_angstrom": 1.889}, "In": {"number": 2.788, "median_distance_angstrom": 2.158}, "Zr": {"number": 0.369, "median_distance_angstrom": 2.134}}, "Zr": {"O": {"number": 6.381, "median_distance_angstrom": 2.134}}}, "notes_on_the_results": {"remarks": ["4 of the 6 melts showed Bragg peaks at first, and ended amorphous only when cooled again, faster.", "HSE06's highest filled and lowest empty levels at Γ, which may be a defect's, lie 2.50, 2.68, 2.56, 2.70 eV apart in the cells. It puts the six levels on each side of the gap 1.07 eV further apart, on average, than r²SCAN does.", "No Tauc gap is given, since the fitted line ends below the cells' lowest transitions.", "The cells' own indices are 2.145, 2.138, 2.129, 2.148, and those cells' mean density is 6.527 g/cm³."]}, "run_times": ["r²SCAN response to a field in our DFT code, 4 runs (99 to 102 atoms): 27 to 30 s each on one H100."]}